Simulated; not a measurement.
{"material": "amorphous Si₆₀Mg₄₀ oxynitride with 44% N", "family": "silicate glasses and oxynitrides", "design": {"base": "Si", "second": "Mg", "second_percent": 40, "third": null, "third_percent": 0, "fourth": null, "fourth_percent": 0, "nitrogen": 44}, "nominal_atomic_percent": {"Mg": 17.3, "N": 24.96, "O": 31.77, "Si": 25.96}, "method": "The learned potential PET-MAD-S 1.6 cooled 6 melts of about 103 atoms (starting temperature 3800 to 4000 K) at 84 to 88 K/ps, with its pressure corrected to DFT's, to 45% of their starting temperature, and then to 300 K in a few ps. r²SCAN+rVV10 then relaxed each glass's atoms and volume at 0 K. Springs kept the hot anions from pairing. So fast a quench leaves more disorder than a real glass has, and the composition may really crystallise or unmix. VASP then calculated the cells in r²SCAN+rVV10 at one k-point, without spin. A cell counts as relaxed if no force is over 0.15 eV/Å. A learned potential proposes how the ions follow a strain or a field, and directions in which it slides are pinned. That can leave one cell's modulus a fifth too high. The moduli are Voigt's averages, an upper bound. Neighbours are counted within 1.32 times the cation's usual distance to its three nearest anions, and their means are over the cations. The mean bond length averages each kind of bond's median. The formation energy is from the elements' crystals and molecules, whose runs had their own cutoff and k-meshes, with no correction. The electrons' responses are plain r²SCAN's. The spectrum is of independent electrons on a finer mesh, with the empty bands raised by HSE06's shift. Tauc's line is fitted where α is 30,000 to 200,000 per cm, and no gap is given where it ends well below the cells' lowest transitions. The index is at 633 nm, from ε∞ in a finite field, with that spectrum's dispersion.", "check_against_measurements": {"summary": "Against measurements on dense films and bulk glasses of oxides and oxynitrides, this method's mean error, and its root-mean-square error in a change, were: density 1% low and 5% (45 cases); Young's modulus 18% low and 21% (29 cases); index 1% high and 3% (34 cases); dielectric constant κ 3% low and 37% (76 cases); Tauc gap 13% low and 23% (31 cases, and 1 with no value). Over amorphous materials of all sorts, they were 1% high and 2% for 50 bond lengths, and 1% high and 13% for 53 coordination numbers. No formation energy or thermal conductivity was compared.", "properties": {"density": {"bar": "met", "least_change_taken_as_resolved": "12%"}, "Young's modulus": {"bar": "missed, with an error in a change of 21% (23% among films), against a bar of 11% and 64% for predicting no change", "least_change_taken_as_resolved": "26%"}, "refractive index": {"bar": "missed, with an error in a change of 4.1% among films, against a bar of 3.5% and 19% for predicting no change", "least_change_taken_as_resolved": "7%"}, "dielectric constant κ": {"bar": "missed, with an error in a change of 37% (45% among films), against a bar of 15% and 90% for predicting no change", "least_change_taken_as_resolved": "45%"}, "Tauc gap": {"bar": "missed, with an error in a change of 23%, against a bar of 9% and 39% for predicting no change", "least_change_taken_as_resolved": "26%"}, "mean bond length": {"bar": "missed, with an error in a change of 2.7% among films, against a bar of 2% and 22% for predicting no change", "least_change_taken_as_resolved": "4%"}, "mean coordination number": {"bar": "missed, with an error in a change of 13% (15% among films), against a bar of 10% and 69% for predicting no change", "least_change_taken_as_resolved": "17%"}}}, "density_g_per_cm3": {"mean": 2.831, "standard_error": 0.026, "cells": 6}, "youngs_modulus_gpa": {"mean": 141.216, "standard_error": 4.562, "cells": 6}, "refractive_index": {"mean": 1.779, "standard_error": 0.007, "cells": 4}, "static_dielectric_constant": {"mean": 8.491, "standard_error": 0.291, "cells": 4}, "tauc_gap_ev": {"mean": 5.054, "standard_error": 0.053, "cells": 4}, "mean_coordination": {"mean": 4.266, "standard_error": 0.02, "cells": 6}, "mean_bond_length_angstrom": {"mean": 1.859, "standard_error": 0.003, "cells": 6}, "formation_energy_ev_per_atom": {"mean": -2.12, "standard_error": 0.008, "cells": 6}, "reuss_lower_bound_on_youngs_modulus_gpa": 132.262, "neighbours": {"Mg": {"N": {"number": 1.832, "median_distance_angstrom": 2.138}, "O": {"number": 2.832, "median_distance_angstrom": 2.035}}, "N": {"Mg": {"number": 1.273, "median_distance_angstrom": 2.138}, "Si": {"number": 2.279, "median_distance_angstrom": 1.717}}, "O": {"Mg": {"number": 1.546, "median_distance_angstrom": 2.035}, "Si": {"number": 1.474, "median_distance_angstrom": 1.657}}, "Si": {"N": {"number": 2.194, "median_distance_angstrom": 1.717}, "O": {"number": 1.806, "median_distance_angstrom": 1.657}}}, "spectrum": {"note": "Near and below the gap it includes the defect states that so fast a quench leaves.", "photon_energy_ev": [4.1, 4.6, 5.1, 5.6, 6.1, 6.6, 7.1, 7.6, 8.1], "epsilon_2": [0.001, 0.014, 0.061, 0.15, 0.317, 0.589, 1.018, 1.566, 2.104]}, "notes_on_the_results": {"remarks": ["HSE06's highest filled and lowest empty levels at Γ, which may be a defect's, lie 4.60, 4.23, 4.25, 4.30 eV apart in the cells. It puts the six levels on each side of the gap 0.93 eV further apart, on average, than r²SCAN does.", "Tauc's line is fitted to the cells' mean r²SCAN spectrum of independent electrons, raised by that much, where α is 30,000 to 200,000 cm⁻¹. α first reaches 10,000 cm⁻¹ at 5.25 eV and 100,000 cm⁻¹ at 6.70 eV.", "The cells' own indices are 1.763, 1.797, 1.781, 1.774, and those cells' mean density is 2.856 g/cm³."]}, "run_times": ["melt and quench on the learned potential PET-MAD-S 1.6 (with VASP's single points, to correct its pressure), 6 runs (97 to 104 atoms): 6,224 to 9,276 s each on 4 vCPUs (AMD EPYC).", "r²SCAN+rVV10 relaxation in VASP, 6 runs (97 to 104 atoms): 316 to 969 s each on 16 vCPUs (AMD EPYC).", "r²SCAN response to a field in VASP, 4 runs (97 to 104 atoms): 588 to 2,348 s each on 16 vCPUs (AMD EPYC).", "r²SCAN+rVV10 force constants in VASP, 4 runs (97 to 104 atoms): 449 to 1,016 s each on 16 vCPUs (AMD EPYC, Intel Xeon).", "r²SCAN+rVV10 elastic constants in VASP, 6 runs (97 to 104 atoms): 409 to 961 s each on 16 vCPUs (AMD EPYC).", "HSE06 levels in VASP, 4 runs (97 to 104 atoms): 154 to 231 s each on 16 vCPUs (AMD EPYC).", "r²SCAN optical spectrum in VASP, 4 runs (97 to 104 atoms): 314 to 668 s each on 16 vCPUs (AMD EPYC, Intel Xeon)."]}